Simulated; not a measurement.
{"formula": "Ba6N3ClF2", "space_group": "P-3m1", "property": "spin–orbit splittings at the band edges", "method": {"name": "r²SCAN with spin–orbit coupling", "program": "dft", "known_error": "In our tests on 11 semiconductors with no atom heavier than tellurium, r²SCAN's split-off energies were typically 5% under the measured ones (in Carrier and Wei, arXiv:cond-mat/0403409), while its gaps are usually too narrow, and its spin splittings have had only one test against measurement (Sakano et al., arXiv:1205.3005)."}, "notes": ["The bands, and so the gap, were made self-consistent with spin–orbit coupling, with no atom moved.", "The crystal has an inversion, which with time reversal keeps every level twofold, so no band's spins are split.", "The remaining notes are on the crystal's structure and ground state.", "The gap in r²SCAN+rVV10 is typically 20 to 30% too narrow, by our tests."], "values": {"r²SCAN_gap_without_the_coupling_eV": 1.15, "r²SCAN_gap_with_the_coupling_eV": 1.14, "valence_top_at": "M", "conduction_bottom_at": "M", "valence_spin_splitting_meV": 0, "valence_spin_splitting_coefficient_α_eV_Å": 0, "conduction_spin_splitting_meV": 0, "conduction_spin_splitting_coefficient_α_eV_Å": 0}, "structure": {"cell": {"a": 4.009, "c": 20.708}, "sites": [["Ba", "2c", 0, 0, 0.2424], ["Ba", "2d", "1/3", "2/3", 0.0721], ["Ba", "2d", "1/3", "2/3", 0.6135], ["N", "1a", 0, 0, 0], ["N", "2d", "1/3", "2/3", 0.3145], ["Cl", "1b", 0, 0, 0.5], ["F", "2d", "1/3", "2/3", 0.8427]], "relaxed_in": "r²SCAN+rVV10", "starting_structure": "a calculated one, made by putting other elements into a structure from the Materials Project or the Crystallography Open Database and relaxing it with the learned potential PET-OMat"}, "ground_state": {"method": "r²SCAN+rVV10", "program": "dft", "energy_above_hull_meV_per_atom": 2, "magnetic_order": "none"}, "notes_on_the_results": {"notes": ["Without the coupling, neither edge is a threefold level that lies clear of the other bands, so no split-off energy is given."]}, "run_times": {"this_property": ["r²SCAN single point, 2 runs (12 atoms): 5 s (36 k-points) and 9 s (162 k-points) on 4 vCPUs (AMD EPYC).", "r²SCAN single point with band energies, 2 runs (12 atoms, 36 k-points): 6 s (bands at 7 k-points) and 10 s (bands at 34 k-points) on 4 vCPUs (AMD EPYC).", "r²SCAN+SOC single point with band energies (12 atoms, 36 k-points, with a search for the band edges over many further k-points): 9 s on 16 vCPUs (AMD EPYC).", "Together these used 4.4 vCPU-minutes."]}}